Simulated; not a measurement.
{"material": "Pm-3m NiAl(110) on I4/mcm CoSn₂(101)", "family": "joints between two conductors", "design": {"substrate": "CoSn2", "film": "NiAl", "fit": 1}, "method": "One abrupt interface between two stoichiometric slabs in vacuum, at 0 K, with the film strained to the substrate. Indices are on the axes of each space group's standard setting. Each crystal was relaxed beforehand in r²SCAN+rVV10 in VASP. The learned potential PET-MAD ranked its faces and endings, and with D3 chose the arrangement, and but for magnetic metals and some other magnets set the film's thinning and inner displacements and each slab's far face, which DFT holds as they are. r²SCAN+rVV10 in our DFT code (PAW, 480 eV, dipole correction) relaxed up to 6 Å on each side of the interface, and the same atoms of each slab alone, for up to three pairs of endings. The values are those of the pair with the highest work of separation less the cost of its two cuts, which is the potential's less what the bare slabs gain in DFT.", "check_against_measurements": {"summary": "The works were compared with published values for 30 pairs. The 6 pairs of solid elements, whose values rest on estimated surface energies, were 0.27 J/m² off (root mean square), but the 24 of a metal on a carbide, nitride or boride, mostly measured as liquid drops and then raised by 28% (the median by which the solid metals' calculated surface energies exceed their liquids' measured surface tensions), were 1.3 J/m² too high on average, and their differences hardly beat predicting none (1.15 against 1.26 J/m²). The work functions of 41 faces, nearly all of elements, were 0.31 eV off, and 0.11 eV too low on average. Works between other compounds, and the distance, are unchecked. About a fifth of the library was added after this comparison: most of its magnets, ordered alloys and semimetals, every crystal of over 24 atoms, and those with Pr, Nd or a noble gas.", "properties": {"work of separation": {"bar": "missed, with an error in a change of 1.18 J/m², against a bar of 0.45 and 1.44 for predicting no change", "least_change_taken_as_resolved": "1.45 J/m²"}, "contact potential": {"bar": "missed, with an error in a change of 0.41 eV, against a bar of 0.30 and 0.82 for predicting no change", "least_change_taken_as_resolved": "0.45 eV"}}}, "warnings": ["Nothing tests how far the two crystals would react in time, or whether this interface could be grown. Other faces, endings or oxygen contents can give very different values."], "substrate": {"formula": "CoSn2", "space_group": "I4/mcm", "lattice_lengths_A": [6.29, 6.29, 5.416], "face": "(101)", "cells_in_the_ending": 1, "outer_planes_before_relaxing": "Sn, Co at 0.3 Å, Sn at 0.7 Å, Sn at 2.1 Å", "on_the_relaxed_bare_face": "each element's outermost atom lies at a depth of 0.0 Å for Sn and 0.5 Å for Co", "bare_work_function_eV": 4.43}, "film": {"formula": "NiAl", "space_group": "Pm-3m", "lattice_lengths_A": [2.857, 2.857, 2.857], "face": "(110)", "cells_in_the_ending": 1, "outer_planes_before_relaxing": "NiAl, NiAl at 2.0 Å", "on_the_relaxed_bare_face": "each element's outermost atom lies at a depth of 0.0 Å for Al and 0.2 Å for Ni", "note": "The lattice lengths are the unstrained crystal's, and the bare levels the strained film's.", "bare_work_function_eV": 4.92}, "fit": "9 cells of NiAl(110) on 4 of CoSn₂(101), with [2-21] along [10-1], in 104.4 Å² and 180 atoms; the film is strained by +3.8% and −3.2% in the plane and −0.9% along its normal", "values": {"work_of_separation_J_per_m2": 1.97, "shortest_distance_across_A": 2.39, "contact_potential_eV": 0.5}, "standard_errors": {}, "definitions": {"work_of_separation_J_per_m2": "The energy to part the interface into two relaxed slabs, with the film still strained.", "shortest_distance_across_A": "The shortest distance between an atom of the substrate and one of the film.", "contact_potential_eV": "The film's work function less the substrate's, on the bare faces that join."}, "search": ["the learned potential PET-MAD, with D3's dispersion, relaxed 32 placings, and has a work of separation of 2.06 J/m² for this one", "CoSn₂ ends, before relaxing and in one cell of its face, in Sn, Co at 0.3 Å, Sn at 0.7 Å, Sn at 2.1 Å", "NiAl ends, before relaxing and in one cell of its face, in NiAl, NiAl at 2.0 Å"], "other_endings": [], "bonding": "shortest distance across 2.39 Å (Ni–Sn, the film's atom first); contacts within 1.17 times their covalent radii and 0.7 Å of both atoms' shortest: Ni–Sn 11.5 per nm² at 2.39–3.00 Å, Al–Co 3.8 per nm² at 2.43–2.74 Å, Ni–Co 3.8 per nm² at 2.64–2.90 Å, Al–Sn 7.7 per nm² at 2.66–3.01 Å", "structure": {"cell_A": [[6.615, 5.013, 0.0], [-7.598, 10.026, 0.0], [0.0, 0.0, 35.84]], "symbols": "Sn Co Sn Sn Co Sn Sn Co Sn Sn Co Sn Sn Co Sn Sn Co Sn Sn Co Sn Sn Co Sn Sn Co Sn Sn Co Sn Sn Co Sn Sn Co Sn Sn Co Sn Sn Co Sn Sn Co Sn Sn Co Sn Sn Co Sn Sn Co Sn Sn Co Sn Sn Co Sn Sn Co Sn Sn Co Sn Sn Co Sn Sn Co Sn Ni Al Ni Al Ni Al Ni Al Ni Al Ni Al Ni Al Ni Al Ni Al Ni Al Ni Al Ni Al Ni Al Ni Al Ni Al Ni Al Ni Al Ni Al Ni Al Ni Al Ni Al Ni Al Ni Al Ni Al Ni Al Ni Al Ni Al Ni Al Ni Al Ni Al Ni Al Ni Al Ni Al Ni Al Ni Al Ni Al Ni Al Ni Al Ni Al Ni Al Ni Al Ni Al Ni Al Ni Al Ni Al Ni Al Ni Al Ni Al Ni Al Ni Al Ni Al Ni Al Ni Al Ni Al", "substrate_atoms": 72, "positions_from_the_learned_potential_A": [[-0.02, 5.58, 6.51], [-2.61, 5.84, 7.06], [-1.5, 8.3, 6.99], [1.18, 7.56, 8.49], [2.51, 9.81, 8.97], [-1.47, 5.44, 9.27], [-1.48, 8.08, 10.56], [1.12, 8.74, 10.96], [1.07, 6.08, 11.26], [-1.63, 5.34, 12.66], [-0.28, 7.7, 12.97], [2.32, 8.35, 13.29], [0.9, 5.94, 14.56], [-1.71, 6.69, 14.98], [-0.28, 9.0, 15.38], [2.08, 8.11, 16.75], [-3.04, 5.4, 17.1], [-0.55, 6.08, 17.17], [1.39, 10.6, 6.51], [-1.21, 10.85, 7.06], [-0.1, 13.31, 6.99], [-4.03, 7.56, 8.49], [-2.7, 9.81, 8.97], [-0.06, 10.45, 9.27], [-0.07, 13.09, 10.56], [-4.09, 8.74, 10.96], [-4.14, 6.08, 11.26], [-0.19, 10.38, 12.63], [-5.46, 7.69, 12.98], [-2.87, 8.38, 13.32], [-4.19, 5.95, 14.63], [-0.19, 11.69, 15.0], [-5.57, 8.97, 15.41], [-2.79, 8.32, 16.86], [-1.41, 10.66, 17.12], [1.18, 11.46, 17.23], [-3.82, 10.6, 6.51], [-6.41, 10.85, 7.06], [2.3, 3.28, 6.99], [-2.62, 12.57, 8.49], [6.31, 4.8, 8.97], [-5.27, 10.45, 9.27], [2.32, 3.07, 10.56], [4.92, 3.73, 10.96], [-2.73, 11.09, 11.26], [-5.41, 10.36, 12.63], [-4.07, 12.66, 12.99], [-1.46, 13.37, 13.31], [-2.78, 10.99, 14.67], [2.04, 1.56, 14.97], [3.33, 3.8, 15.36], [-1.53, 13.22, 16.9], [0.37, 0.62, 17.03], [-4.44, 11.16, 17.2], [5.18, 5.58, 6.51], [2.59, 5.84, 7.06], [3.7, 8.3, 6.99], [-0.23, 2.55, 8.49], [1.1, 4.8, 8.97], [3.74, 5.44, 9.27], [3.73, 8.08, 10.56], [-0.29, 3.73, 10.96], [-0.34, 1.07, 11.26], [3.58, 5.31, 12.62], [-1.71, 2.66, 12.97], [0.89, 3.31, 13.3], [-0.53, 0.94, 14.6], [3.44, 6.58, 14.92], [-1.83, 3.81, 15.42], [0.64, 3.16, 16.88], [1.91, 5.45, 16.94], [4.4, 5.83, 17.17], [-5.36, 9.25, 29.17], [1.42, 11.75, 29.33], [0.2, 12.59, 27.23], [-4.15, 8.41, 27.28], [-5.36, 9.25, 25.28], [1.42, 11.75, 25.27], [0.2, 12.6, 23.29], [-4.16, 8.41, 23.31], [-5.4, 9.28, 21.36], [1.35, 11.75, 21.33], [0.14, 12.51, 19.34], [-4.29, 8.42, 19.36], [-2.94, 7.58, 29.17], [-2.77, 5.07, 29.33], [-3.99, 5.91, 27.23], [-1.73, 6.74, 27.28], [-2.94, 7.58, 25.28], [-2.78, 5.07, 25.27], [-3.98, 5.91, 23.29], [-1.72, 6.73, 23.26], [-3.0, 7.59, 21.3], [-2.78, 5.08, 21.29], [-4.16, 5.91, 19.42], [-1.91, 6.77, 19.34], [-0.84, 10.92, 29.17], [-0.68, 8.41, 29.33], [-1.89, 9.25, 27.23], [0.37, 10.08, 27.28], [-0.84, 10.92, 25.28], [-0.68, 8.41, 25.27], [-1.88, 9.22, 23.28], [0.37, 10.07, 23.27], [-0.87, 10.89, 21.3], [-0.71, 8.37, 21.22], [-2.07, 9.22, 19.26], [0.18, 9.92, 19.24], [-0.51, 5.91, 29.17], [-0.35, 3.4, 29.33], [-1.56, 4.23, 27.23], [0.7, 5.07, 27.28], [-0.52, 5.91, 25.28], [-0.35, 3.4, 25.27], [-1.56, 4.23, 23.26], [0.7, 5.08, 23.27], [-0.48, 5.9, 21.23], [-0.31, 3.43, 21.28], [-1.48, 4.35, 19.3], [0.9, 4.96, 19.28], [1.58, 9.25, 29.17], [1.75, 6.74, 29.33], [0.53, 7.58, 27.23], [2.79, 8.41, 27.28], [1.58, 9.25, 25.28], [1.74, 6.74, 25.27], [0.53, 7.58, 23.23], [2.78, 8.42, 23.27], [1.54, 9.24, 21.25], [1.76, 6.75, 21.25], [0.61, 7.44, 19.18], [2.87, 8.52, 19.29], [1.91, 4.23, 29.17], [2.07, 1.73, 29.33], [0.86, 2.56, 27.23], [3.12, 3.4, 27.28], [1.91, 4.24, 25.28], [2.07, 1.73, 25.27], [0.85, 2.59, 23.31], [3.13, 3.41, 23.3], [1.97, 4.23, 21.31], [2.06, 1.76, 21.39], [0.96, 2.48, 19.35], [3.19, 3.44, 19.26], [4.0, 7.58, 29.17], [4.17, 5.07, 29.33], [2.96, 5.91, 27.23], [5.22, 6.74, 27.28], [4.0, 7.58, 25.28], [4.17, 5.07, 25.27], [2.96, 5.92, 23.28], [5.22, 6.75, 23.27], [4.01, 7.61, 21.28], [4.21, 5.08, 21.28], [3.08, 5.96, 19.34], [-1.27, 1.85, 19.4], [-3.27, 12.59, 29.17], [-3.1, 10.08, 29.33], [-4.31, 10.92, 27.23], [-2.05, 11.75, 27.28], [-3.27, 12.59, 25.28], [-3.1, 10.08, 25.27], [-4.31, 10.91, 23.33], [-2.05, 11.75, 23.29], [-3.27, 12.58, 21.32], [-3.1, 10.05, 21.36], [-4.34, 10.93, 19.58], [-2.12, 11.71, 19.28], [-0.19, 0.89, 29.17], [-1.01, 13.42, 29.33], [5.38, 4.23, 27.23], [-6.57, 10.08, 27.28], [-0.19, 0.89, 25.28], [-1.01, 13.43, 25.27], [5.38, 4.23, 23.27], [-6.58, 10.09, 23.31], [-0.15, 0.87, 21.31], [-1.02, 13.41, 21.27], [5.43, 4.3, 19.24], [-6.52, 10.02, 19.26]], "relaxed_positions_A": [[-0.02, 5.58, 6.51], [-2.61, 5.84, 7.06], [-1.5, 8.3, 6.99], [1.18, 7.56, 8.49], [2.51, 9.81, 8.97], [-1.47, 5.44, 9.27], [-1.48, 8.08, 10.56], [1.12, 8.74, 10.96], [1.07, 6.08, 11.26], [-1.61, 5.33, 12.67], [-0.27, 7.69, 12.97], [2.32, 8.33, 13.3], [0.89, 5.94, 14.61], [-1.69, 6.69, 15.01], [-0.27, 8.99, 15.4], [2.1, 8.08, 16.78], [-3.04, 5.38, 17.13], [-0.56, 6.05, 17.22], [1.39, 10.6, 6.51], [-1.21, 10.85, 7.06], [-0.1, 13.31, 6.99], [-4.03, 7.56, 8.49], [-2.7, 9.81, 8.97], [-0.06, 10.45, 9.27], [-0.07, 13.09, 10.56], [-4.09, 8.74, 10.96], [-4.14, 6.08, 11.26], [-0.19, 10.37, 12.66], [-5.46, 7.68, 12.99], [-2.85, 8.37, 13.34], [-4.19, 5.95, 14.65], [-0.2, 11.7, 15.04], [-5.58, 8.97, 15.42], [-2.78, 8.29, 16.9], [-1.4, 10.64, 17.18], [1.19, 11.42, 17.26], [-3.82, 10.6, 6.51], [-6.41, 10.85, 7.06], [2.3, 3.28, 6.99], [-2.62, 12.57, 8.49], [6.31, 4.8, 8.97], [-5.27, 10.45, 9.27], [2.32, 3.07, 10.56], [4.92, 3.73, 10.96], [-2.73, 11.09, 11.26], [-5.4, 10.35, 12.65], [-4.05, 12.66, 13.01], [-1.45, 13.36, 13.33], [-2.78, 10.99, 14.74], [2.05, 1.55, 14.98], [3.28, 3.8, 15.37], [-1.48, 13.2, 16.97], [0.39, 0.61, 17.07], [-4.52, 11.16, 17.25], [5.18, 5.58, 6.51], [2.59, 5.84, 7.06], [3.7, 8.3, 6.99], [-0.23, 2.55, 8.49], [1.1, 4.8, 8.97], [3.74, 5.44, 9.27], [3.73, 8.08, 10.56], [-0.29, 3.73, 10.96], [-0.34, 1.07, 11.26], [3.59, 5.31, 12.65], [-1.71, 2.65, 12.99], [0.89, 3.3, 13.31], [-0.53, 0.94, 14.64], [3.44, 6.58, 14.96], [-1.84, 3.82, 15.44], [0.62, 3.15, 16.91], [1.9, 5.43, 17.0], [4.41, 5.76, 17.2], [-5.35, 9.26, 29.25], [1.43, 11.76, 29.41], [0.21, 12.6, 27.3], [-4.14, 8.42, 27.36], [-5.35, 9.26, 25.35], [1.43, 11.76, 25.35], [0.2, 12.61, 23.37], [-4.15, 8.41, 23.37], [-5.39, 9.29, 21.42], [1.36, 11.75, 21.39], [0.15, 12.47, 19.37], [-4.29, 8.42, 19.42], [-2.93, 7.58, 29.25], [-2.77, 5.08, 29.41], [-3.98, 5.91, 27.3], [-1.72, 6.75, 27.36], [-2.93, 7.59, 25.35], [-2.77, 5.08, 25.35], [-3.98, 5.91, 23.37], [-1.71, 6.73, 23.33], [-3.0, 7.61, 21.35], [-2.78, 5.1, 21.35], [-4.15, 5.93, 19.46], [-1.89, 6.78, 19.41], [-0.83, 10.93, 29.25], [-0.67, 8.42, 29.41], [-1.88, 9.26, 27.3], [0.38, 10.09, 27.36], [-0.83, 10.93, 25.35], [-0.67, 8.42, 25.35], [-1.88, 9.23, 23.35], [0.37, 10.08, 23.34], [-0.86, 10.86, 21.31], [-0.7, 8.36, 21.29], [-2.09, 9.24, 19.31], [0.19, 9.89, 19.28], [-0.51, 5.91, 29.25], [-0.34, 3.41, 29.41], [-1.56, 4.24, 27.3], [0.71, 5.08, 27.36], [-0.51, 5.92, 25.35], [-0.34, 3.41, 25.35], [-1.55, 4.23, 23.33], [0.71, 5.09, 23.33], [-0.46, 5.89, 21.27], [-0.3, 3.42, 21.33], [-1.49, 4.35, 19.36], [0.89, 4.94, 19.32], [1.59, 9.26, 29.25], [1.75, 6.75, 29.41], [0.54, 7.59, 27.3], [2.8, 8.42, 27.36], [1.59, 9.26, 25.35], [1.75, 6.75, 25.35], [0.54, 7.58, 23.31], [2.79, 8.43, 23.33], [1.54, 9.23, 21.28], [1.78, 6.75, 21.31], [0.63, 7.43, 19.24], [2.88, 8.55, 19.31], [1.92, 4.24, 29.25], [2.08, 1.74, 29.41], [0.87, 2.57, 27.3], [3.13, 3.41, 27.36], [1.92, 4.24, 25.35], [2.08, 1.74, 25.35], [0.86, 2.6, 23.38], [3.14, 3.42, 23.36], [1.98, 4.24, 21.35], [2.07, 1.77, 21.45], [1.0, 2.44, 19.38], [3.19, 3.46, 19.31], [4.01, 7.58, 29.25], [4.18, 5.08, 29.41], [2.96, 5.91, 27.3], [5.22, 6.75, 27.36], [4.01, 7.59, 25.35], [4.18, 5.08, 25.35], [2.98, 5.94, 23.35], [5.23, 6.75, 23.32], [4.01, 7.63, 21.31], [4.22, 5.1, 21.33], [3.07, 6.0, 19.37], [-1.26, 1.86, 19.43], [-3.26, 12.6, 29.25], [-3.09, 10.09, 29.41], [-4.31, 10.93, 27.3], [-2.05, 11.76, 27.36], [-3.26, 12.6, 25.35], [-3.09, 10.09, 25.35], [-4.31, 10.93, 23.41], [-2.04, 11.75, 23.34], [-3.26, 12.6, 21.34], [-3.1, 10.07, 21.42], [-4.34, 10.94, 19.62], [-2.12, 11.71, 19.32], [-0.18, 0.9, 29.25], [-1.0, 13.43, 29.41], [5.39, 4.24, 27.3], [-6.56, 10.09, 27.36], [-0.18, 0.9, 25.35], [-1.0, 13.43, 25.35], [5.39, 4.24, 23.33], [-6.58, 10.1, 23.38], [-0.12, 0.85, 21.32], [-1.01, 13.4, 21.33], [5.44, 4.28, 19.3], [-6.52, 9.99, 19.3]], "largest_force_eV_per_A": 0.037}, "run_times": ["structure search with the learned potential PET-MAD and D3 (180 atoms): 191 s on 16 vCPUs (Intel Xeon).", "r²SCAN+rVV10 relaxation of a slab in our DFT code, 3 runs (72 to 180 atoms): 108 to 498 s each on 16 vCPUs (AMD EPYC, Intel Xeon).", "r²SCAN+rVV10 single point of a slab in our DFT code (180 atoms): 315 s on 60 vCPUs (Intel Xeon).", "r²SCAN+rVV10 single point of a slab in our DFT code, 2 runs (72 to 108 atoms): 105 to 409 s each on 16 vCPUs (AMD EPYC, Intel Xeon)."]}